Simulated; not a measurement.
{"formula": "GdScS2I2", "space_group": "Pmm2", "property": "magnetic ordering temperature, exchange couplings and magnons", "method": {"name": "r²SCAN+rVV10 fit to collinear orders' energies, with a classical Monte Carlo", "program": "The DFT code and UppASD 6.0.2", "known_error": "Our tests had too few crystals with such spins to give its error."}, "notes": ["The couplings are from the energies of collinear orders, with the relaxed crystal held. 16 runs were made, in cells of up to 24 atoms. The k-meshes have 12 to 36 points.", "The Curie–Weiss temperature is much rougher than an ordering temperature, and can have the wrong sign where couplings compete.", "A coupling's neighbours are the number of such pairs that an atom of its first site has, on average.", "With the same couplings, quantum spins S would have mean-field and Curie–Weiss temperatures (S + 1)/S times as large as these classical ones.", "The model leaves out the spins' dipolar energy, which matters where they order at a few kelvin.", "The values leave out spin–orbit coupling.", "The remaining notes are on the crystal's structure and ground state.", "The gap in r²SCAN+rVV10 is typically 20 to 30% too narrow, by our tests.", "With spin–orbit coupling a gap in r²SCAN+rVV10 is usually too narrow, so it needn't be nearer the real one than the gap without.", "r²SCAN+rVV10 can choose the wrong magnetic order, or give one to a crystal that really has none."], "caution": "Some of these results are doubtful; see the notes after them.", "structure": {"cell": {"a": 4.057, "b": 5.223, "c": 9.136}, "sites": [["Gd", "1a", 0, 0, 0], ["Sc", "1d", 0.5, 0.5, 0.2399], ["S", "1b", 0, 0.5, 0.0628], ["S", "1c", 0.5, 0, 0.2033], ["I", "1b", 0, 0.5, 0.4666], ["I", "1c", 0.5, 0, 0.7514]], "relaxed_in": "r²SCAN+rVV10", "starting_structure": "a calculated one from the Open Quantum Materials Database"}, "values": {"neel_temperature_K": 1.2, "mean_field_temperature_K": 5.6, "curie_weiss_temperature_K": -6.8, "model_keeps_the_order": true, "magnon_bandwidth_meV": 0.42, "fastest_magnon_speed_km_per_s": 0.31, "mean_spins_with_what_they_induce_μB": {"Gd": 7.0}, "chief_couplings": [{"pair": "Gd–Gd", "distance_Å": 4.06, "neighbours": 2, "spins": "opposed", "J_meV": -0.16}, {"pair": "Gd–Gd", "distance_Å": 5.22, "neighbours": 2, "spins": "opposed", "J_meV": -0.64}, {"pair": "Gd–Gd", "distance_Å": 6.61, "neighbours": 4, "spins": "parallel", "J_meV": -0.03}, {"pair": "Gd–Gd", "distance_Å": 8.11, "neighbours": 2, "spins": "parallel", "J_meV": -0.02}]}, "ground_state": {"method": "r²SCAN+rVV10", "program": "dft", "energy_above_hull_meV_per_atom": 36, "magnetic_order": "antiferromagnetic"}, "notes_on_the_results": {"notes": ["They are fitted to E = −Σ J e·e over pairs of unit vectors, so a positive J favours parallel spins. There are 5 couplings, out to 9.1 Å, which take in those of longer bonds. Of the couplings, 1 is too small to tell from none, and taken as none. The fit misses the energies by 0.00 meV per spin, where those energies span 1.6 meV per spin.", "All of one atom's couplings add up to: Gd +1.45 meV. In such a sum each counts as positive where it favours this order. In the model, parallel spins lie 1.6 meV per spin above this order, with the structure held.", "In the model this order is stable against every small turn, so no spiral, canting or other order lies lower.", "In one direction its order has next to no stiffness, since its layers or chains are hardly coupled or since couplings cancel, and a lone layer or chain of such spins never quite orders. So the Monte Carlo's figure is only an estimate: the temperature at which the order spreads across the finite sample that was simulated, or across one of its layers. Whether and where the real crystal orders would depend on its anisotropy and on quantum fluctuations, which are left out.", "The magnons are from linear spin-wave theory without anisotropy. The long waves' speed in the slowest direction couldn't be settled."]}, "run_times": {"this_property": ["r²SCAN+rVV10 single point, 14 runs (spin-polarised): from 23 s (12 atoms, 24 k-points) to 57 s (24 atoms, 12 k-points) on 4 vCPUs (Intel Xeon), summing to 9.2 min.", "r²SCAN+rVV10 single point, 2 runs (24 atoms, 16 k-points, spin-polarised): 15 s each on 16 vCPUs (Intel Xeon).", "UppASD, classical Heisenberg Monte Carlo temperature scan with the model's ground state and spin waves (2 spins and 10 couplings per cell, supercells of some thousands of spins): 25 s on 16 vCPUs (AMD EPYC).", "Together these used 51 vCPU-minutes."]}}